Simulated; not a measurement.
{"material": "amorphous Ti₀.₆La₀.₄O₁.₈ on GaN", "family": "amorphous insulators on GaN and silicon carbide", "design": {"channel": "GaN", "host": "Ti", "guest": "La", "share": 0.4, "nitrogen": 0}, "what": "one periodic stack of amorphous Ti₀.₆La₀.₄O₁.₈ and GaN(0001), with two interfaces", "formula": "Ga120La14Ti21H18N120O72", "method": "Quenched from the melt with the learned potential PET-MAD, and partly relaxed in r²SCAN with the channel's inner planes held. The barriers use this stack's line-up, HSE06 edges for the channel, and dielectric-dependent PBE0 edges for the vibrating glass. The channel is two mirrored halves, whose backs are capped with hydrogen and face each other across a gap.", "check_against_measurements": {"summary": "Barriers for holes were compared with 18 photoemission values from three groups, mostly of simple oxides on GaN. A change of insulator within one group's values was 0.63 eV off, against 1.03 eV for predicting no change, but among the metal oxides alone it was hardly better than predicting no change. Barriers for electrons failed the same check (1.6 eV off, no better than no change), and oxynitrides, the interface's own dipole and the other properties are unchecked.", "properties": {"barrier for holes": {"bar": "missed, with an error in a change of 0.63 eV, where 0.5 was allowed and predicting no change gives 1.03", "least_change_taken_as_resolved": "0.65 eV"}}, "failed": {"barrier for electrons": "an error in a change of 1.63 eV, against a bar of 0.50 and 1.60 for predicting no change"}}, "known_limit": "Against 12 measured cases on GaN and SiC, ten of this method's conduction edges were within about 0.8 eV, as often high as low. MgO's was about 3 eV too low, and that of an oxide of Al and Ti 1.5 eV too high. So a change in the barrier for electrons between insulators was no better than predicting none.", "caveats": ["By our own rule, a cell is partly crystallised if its cations' strongest Bragg peak is over half a perfect crystal's. Glassy ones have 0.15 to 0.4 of it, and some lie between.", "The hybrid's gaps of these glasses can miss those of real films by about 2 eV either way. Silica's is 9.9 eV against a measured 8.9 (Afanas'ev and Stesmans, 2000), and MgO's barriers on GaN are 2.3 eV for holes and 0.1 for electrons, against a measured 1.2 and 2.8 (Supardan and colleagues, 2019)."], "against_photoemission": "This very pair wasn't compared. In the check's TiO₂ on GaN, the insulator's conduction edge over the channel's valence edge is 0.53 eV above one group's measured value, and the barrier for holes is 0.34 eV above one group's measured value. This design may miss by another amount.", "quench_ps": 14.1, "partly_crystallised": false, "strongest_bragg_peak_of_the_cations": 0.289, "barriers_ev": {"electrons": 0.819, "holes": 1.058}, "r2scan_gap_at_one_k_point_ev": 2.42, "largest_force_left_ev_angstrom": 0.108, "structure_from_learned_potential": {"lattice_angstrom": [[9.567, 5.524, 0.0], [-9.567, 5.524, 0.0], [0.0, 0.0, 44.843]], "sites_fractional": [["Ga", 0.994, 0.4971, 0.6244], ["Ga", 0.1633, 0.8293, 0.6241], ["Ga", 0.9943, 0.0016, 0.6267], ["Ga", 0.1695, 0.3328, 0.6269], ["Ga", 0.3276, 0.663, 0.6243], ["Ga", 0.3262, 0.1582, 0.6275], ["Ga", 0.4972, 0.4987, 0.6245], ["Ga", 0.6647, 0.8295, 0.6241], ["Ga", 0.4964, 0.9993, 0.6249], ["Ga", 0.6642, 0.3299, 0.6253], ["Ga", 0.8274, 0.661, 0.6248], ["Ga", 0.8259, 0.1622, 0.6257], ["N", 0.1617, 0.6624, 0.61], ["N", 0.3291, 0.9967, 0.6105], ["N", 0.1637, 0.1642, 0.6121], ["N", 0.3308, 0.4982, 0.6104], ["N", 0.4968, 0.831, 0.6121], ["N", 0.494, 0.3277, 0.6131], ["N", 0.6636, 0.6633, 0.61], ["N", 0.8292, 0.9985, 0.6105], ["N", 0.6631, 0.1646, 0.6104], ["N", 0.8281, 0.4965, 0.61], ["N", 0.995, 0.8328, 0.613], ["N", 0.9984, 0.3292, 0.6133], ["Ga", 0.1661, 0.6662, 0.5671], ["Ga", 0.3331, 0.0002, 0.5676], ["Ga", 0.1666, 0.1664, 0.5684], ["Ga", 0.3328, 0.4995, 0.5675], ["Ga", 0.4997, 0.8332, 0.5679], ["Ga", 0.499, 0.332, 0.5685], ["Ga", 0.6664, 0.6662, 0.5671], ["Ga", 0.8333, 0.0002, 0.5676], ["Ga", 0.6665, 0.1666, 0.5675], ["Ga", 0.8326, 0.4995, 0.5672], ["Ga", 0.9992, 0.8337, 0.5683], ["Ga", 0.0002, 0.3325, 0.5685], ["N", 0.0, 0.5, 0.5535], ["N", 0.1667, 0.8333, 0.5535], ["N", 0.0, 0.0, 0.5535], ["N", 0.1667, 0.3333, 0.5535], ["N", 0.3333, 0.6667, 0.5535], ["N", 0.3333, 0.1667, 0.5535], ["N", 0.5, 0.5, 0.5535], ["N", 0.6667, 0.8333, 0.5535], ["N", 0.5, 0.0, 0.5535], ["N", 0.6667, 0.3333, 0.5535], ["N", 0.8333, 0.6667, 0.5535], ["N", 0.8333, 0.1667, 0.5535], ["Ga", 0.0, 0.5, 0.5099], ["Ga", 0.1667, 0.8333, 0.5099], ["Ga", 0.0, 0.0, 0.5099], ["Ga", 0.1667, 0.3333, 0.5099], ["Ga", 0.3333, 0.6667, 0.5099], ["Ga", 0.3333, 0.1667, 0.5099], ["Ga", 0.5, 0.5, 0.5099], ["Ga", 0.6667, 0.8333, 0.5099], ["Ga", 0.5, 0.0, 0.5099], ["Ga", 0.6667, 0.3333, 0.5099], ["Ga", 0.8333, 0.6667, 0.5099], ["Ga", 0.8333, 0.1667, 0.5099], ["N", 0.1667, 0.6667, 0.4956], ["N", 0.3333, 1.0, 0.4956], ["N", 0.1667, 0.1667, 0.4956], ["N", 0.3333, 0.5, 0.4956], ["N", 0.5, 0.8333, 0.4956], ["N", 0.5, 0.3333, 0.4956], ["N", 0.6667, 0.6667, 0.4956], ["N", 0.8333, 1.0, 0.4956], ["N", 0.6667, 0.1667, 0.4956], ["N", 0.8333, 0.5, 0.4956], ["N", 0.0, 0.8333, 0.4956], ["N", 1.0, 0.3333, 0.4956], ["Ga", 0.1667, 0.6667, 0.4519], ["Ga", 0.3333, 1.0, 0.4519], ["Ga", 0.1667, 0.1667, 0.4519], ["Ga", 0.3333, 0.5, 0.4519], ["Ga", 0.5, 0.8333, 0.4519], ["Ga", 0.5, 0.3333, 0.4519], ["Ga", 0.6667, 0.6667, 0.4519], ["Ga", 0.8333, 1.0, 0.4519], ["Ga", 0.6667, 0.1667, 0.4519], ["Ga", 0.8333, 0.5, 0.4519], ["Ga", 0.0, 0.8333, 0.4519], ["Ga", 1.0, 0.3333, 0.4519], ["N", 0.0, 0.5, 0.4377], ["N", 0.1667, 0.8333, 0.4377], ["N", 0.0, 0.0, 0.4377], ["N", 0.1667, 0.3333, 0.4377], ["N", 0.3333, 0.6667, 0.4377], ["N", 0.3333, 0.1667, 0.4377], ["N", 0.5, 0.5, 0.4377], ["N", 0.6667, 0.8333, 0.4377], ["N", 0.5, 0.0, 0.4377], ["N", 0.6667, 0.3333, 0.4377], ["N", 0.8333, 0.6667, 0.4377], ["N", 0.8333, 0.1667, 0.4377], ["Ga", 0.0, 0.5, 0.394], ["Ga", 0.1667, 0.8333, 0.394], ["Ga", 0.0, 0.0, 0.394], ["Ga", 0.1667, 0.3333, 0.394], ["Ga", 0.3333, 0.6667, 0.394], ["Ga", 0.3333, 0.1667, 0.394], ["Ga", 0.5, 0.5, 0.394], ["Ga", 0.6667, 0.8333, 0.394], ["Ga", 0.5, 0.0, 0.394], ["Ga", 0.6667, 0.3333, 0.394], ["Ga", 0.8333, 0.6667, 0.394], ["Ga", 0.8333, 0.1667, 0.394], ["N", 0.1667, 0.6667, 0.3797], ["N", 0.3333, 1.0, 0.3797], ["N", 0.1667, 0.1667, 0.3797], ["N", 0.3333, 0.5, 0.3797], ["N", 0.5, 0.8333, 0.3797], ["N", 0.5, 0.3333, 0.3797], ["N", 0.6667, 0.6667, 0.3797], ["N", 0.8333, 1.0, 0.3797], ["N", 0.6667, 0.1667, 0.3797], ["N", 0.8333, 0.5, 0.3797], ["N", 0.0, 0.8333, 0.3797], ["N", 1.0, 0.3333, 0.3797], ["H", 0.3333, 1.0, 0.357], ["H", 0.1667, 0.1667, 0.357], ["H", 0.3333, 0.5, 0.357], ["H", 0.5, 0.8333, 0.357], ["H", 0.6667, 0.6667, 0.357], ["H", 0.6667, 0.1667, 0.357], ["H", 0.8333, 0.5, 0.357], ["H", 0.0, 0.8333, 0.357], ["H", 1.0, 0.3333, 0.357], ["Ga", 0.9989, 0.4966, 0.0014], ["Ga", 0.1629, 0.8294, 0.0008], ["Ga", 0.0004, 0.0005, 0.9981], ["Ga", 0.1698, 0.3376, 0.9969], ["Ga", 0.3353, 0.6695, 0.9998], ["Ga", 0.331, 0.1674, 0.9985], ["Ga", 0.5035, 0.5019, 0.9977], ["Ga", 0.6653, 0.8319, 0.9987], ["Ga", 0.5018, 0.0016, 0.9995], ["Ga", 0.6662, 0.3327, 0.0081], ["Ga", 0.8305, 0.6693, 0.0044], ["Ga", 0.8386, 0.1669, 0.9991], ["N", 0.1652, 0.6643, 0.0146], ["N", 0.3315, 0.9992, 0.013], ["N", 0.166, 0.1693, 0.0129], ["N", 0.3367, 0.5018, 0.0129], ["N", 0.5014, 0.8363, 0.0142], ["N", 0.4985, 0.3327, 0.0141], ["N", 0.6626, 0.6663, 0.0151], ["N", 0.8334, 0.9984, 0.0135], ["N", 0.6706, 0.1672, 0.0144], ["N", 0.8334, 0.5003, 0.0159], ["N", 0.0008, 0.8361, 0.0151], ["N", 0.003, 0.3335, 0.014], ["Ga", 0.1672, 0.6667, 0.0581], ["Ga", 0.3333, 0.0002, 0.0573], ["Ga", 0.166, 0.1672, 0.0568], ["Ga", 0.3334, 0.4999, 0.0569], ["Ga", 0.5005, 0.8334, 0.0576], ["Ga", 0.4976, 0.3335, 0.0584], ["Ga", 0.6647, 0.6667, 0.0582], ["Ga", 0.8335, 0.9992, 0.0572], ["Ga", 0.6674, 0.1646, 0.0586], ["Ga", 0.835, 0.5011, 0.0596], ["Ga", 0.0012, 0.8353, 0.0584], ["Ga", 0.0011, 0.3328, 0.0576], ["N", 0.0, 0.5, 0.0722], ["N", 0.1667, 0.8333, 0.0722], ["N", 0.0, 0.0, 0.0722], ["N", 0.1667, 0.3333, 0.0722], ["N", 0.3333, 0.6667, 0.0722], ["N", 0.3333, 0.1667, 0.0722], ["N", 0.5, 0.5, 0.0722], ["N", 0.6667, 0.8333, 0.0722], ["N", 0.5, 0.0, 0.0722], ["N", 0.6667, 0.3333, 0.0722], ["N", 0.8333, 0.6667, 0.0722], ["N", 0.8333, 0.1667, 0.0722], ["Ga", 0.0, 0.5, 0.1158], ["Ga", 0.1667, 0.8333, 0.1158], ["Ga", 0.0, 0.0, 0.1158], ["Ga", 0.1667, 0.3333, 0.1158], ["Ga", 0.3333, 0.6667, 0.1158], ["Ga", 0.3333, 0.1667, 0.1158], ["Ga", 0.5, 0.5, 0.1158], ["Ga", 0.6667, 0.8333, 0.1158], ["Ga", 0.5, 0.0, 0.1158], ["Ga", 0.6667, 0.3333, 0.1158], ["Ga", 0.8333, 0.6667, 0.1158], ["Ga", 0.8333, 0.1667, 0.1158], ["N", 0.1667, 0.6667, 0.1301], ["N", 0.3333, 1.0, 0.1301], ["N", 0.1667, 0.1667, 0.1301], ["N", 0.3333, 0.5, 0.1301], ["N", 0.5, 0.8333, 0.1301], ["N", 0.5, 0.3333, 0.1301], ["N", 0.6667, 0.6667, 0.1301], ["N", 0.8333, 1.0, 0.1301], ["N", 0.6667, 0.1667, 0.1301], ["N", 0.8333, 0.5, 0.1301], ["N", 0.0, 0.8333, 0.1301], ["N", 1.0, 0.3333, 0.1301], ["Ga", 0.1667, 0.6667, 0.1738], ["Ga", 0.3333, 1.0, 0.1738], ["Ga", 0.1667, 0.1667, 0.1738], ["Ga", 0.3333, 0.5, 0.1738], ["Ga", 0.5, 0.8333, 0.1738], ["Ga", 0.5, 0.3333, 0.1738], ["Ga", 0.6667, 0.6667, 0.1738], ["Ga", 0.8333, 1.0, 0.1738], ["Ga", 0.6667, 0.1667, 0.1738], ["Ga", 0.8333, 0.5, 0.1738], ["Ga", 0.0, 0.8333, 0.1738], ["Ga", 1.0, 0.3333, 0.1738], ["N", 0.0, 0.5, 0.188], ["N", 0.1667, 0.8333, 0.188], ["N", 0.0, 0.0, 0.188], ["N", 0.1667, 0.3333, 0.188], ["N", 0.3333, 0.6667, 0.188], ["N", 0.3333, 0.1667, 0.188], ["N", 0.5, 0.5, 0.188], ["N", 0.6667, 0.8333, 0.188], ["N", 0.5, 0.0, 0.188], ["N", 0.6667, 0.3333, 0.188], ["N", 0.8333, 0.6667, 0.188], ["N", 0.8333, 0.1667, 0.188], ["Ga", 0.0, 0.5, 0.2317], ["Ga", 0.1667, 0.8333, 0.2317], ["Ga", 0.0, 0.0, 0.2317], ["Ga", 0.1667, 0.3333, 0.2317], ["Ga", 0.3333, 0.6667, 0.2317], ["Ga", 0.3333, 0.1667, 0.2317], ["Ga", 0.5, 0.5, 0.2317], ["Ga", 0.6667, 0.8333, 0.2317], ["Ga", 0.5, 0.0, 0.2317], ["Ga", 0.6667, 0.3333, 0.2317], ["Ga", 0.8333, 0.6667, 0.2317], ["Ga", 0.8333, 0.1667, 0.2317], ["N", 0.1667, 0.6667, 0.2459], ["N", 0.3333, 1.0, 0.2459], ["N", 0.1667, 0.1667, 0.2459], ["N", 0.3333, 0.5, 0.2459], ["N", 0.5, 0.8333, 0.2459], ["N", 0.5, 0.3333, 0.2459], ["N", 0.6667, 0.6667, 0.2459], ["N", 0.8333, 1.0, 0.2459], ["N", 0.6667, 0.1667, 0.2459], ["N", 0.8333, 0.5, 0.2459], ["N", 0.0, 0.8333, 0.2459], ["N", 1.0, 0.3333, 0.2459], ["H", 0.3333, 1.0, 0.2687], ["H", 0.1667, 0.1667, 0.2687], ["H", 0.3333, 0.5, 0.2687], ["H", 0.5, 0.8333, 0.2687], ["H", 0.6667, 0.6667, 0.2687], ["H", 0.6667, 0.1667, 0.2687], ["H", 0.8333, 0.5, 0.2687], ["H", 0.0, 0.8333, 0.2687], ["H", 1.0, 0.3333, 0.2687], ["O", 0.2733, 0.8987, 0.8492], ["La", 0.652, 0.2957, 0.8749], ["O", 0.6579, 0.0089, 0.7142], ["La", 0.6813, 0.6688, 0.9242], ["O", 0.3578, 0.2523, 0.8192], ["O", 0.8507, 0.1714, 0.9584], ["O", 0.2587, 0.5523, 0.8302], ["La", 0.9902, 0.764, 0.7475], ["O", 0.6063, 0.8344, 0.7634], ["O", 0.3661, 0.8028, 0.8057], ["Ti", 0.3005, 0.9754, 0.6918], ["O", 0.9675, 0.491, 0.9599], ["O", 0.1783, 0.8148, 0.6648], ["O", 0.5218, 0.4931, 0.9572], ["O", 0.6554, 0.4076, 0.8233], ["O", 0.7886, 0.6229, 0.6655], ["O", 0.0059, 0.9908, 0.9572], ["Ti", 0.2066, 0.626, 0.7991], ["O", 0.2953, 0.6335, 0.6652], ["Ti", 0.7845, 0.9388, 0.7517], ["La", 0.1512, 0.1664, 0.7062], ["La", 0.0687, 0.6986, 0.873], ["O", 0.7802, 0.1259, 0.6662], ["O", 0.3081, 0.3648, 0.8669], ["O", 0.2185, 0.3475, 0.6673], ["Ti", 0.852, 0.5146, 0.8194], ["O", 0.773, 0.2156, 0.9006], ["Ti", 0.4835, 0.2216, 0.8011], ["Ti", 0.699, 0.3561, 0.7547], ["O", 0.1552, 0.5919, 0.9053], ["La", 0.3268, 0.9943, 0.9318], ["La", 0.6757, 0.0041, 0.9286], ["O", 0.1651, 0.9669, 0.7177], ["O", 0.7786, 0.8224, 0.7165], ["O", 0.8513, 0.8465, 0.774], ["Ti", 0.9701, 0.6489, 0.9462], ["La", 0.5304, 0.5761, 0.7593], ["O", 0.5073, 0.6505, 0.7112], ["O", 0.7486, 0.3227, 0.7177], ["O", 0.6601, 0.8211, 0.9579], ["O", 0.6435, 0.1854, 0.7742], ["O", 0.8428, 0.0867, 0.7841], ["Ti", 0.3002, 0.4013, 0.8305], ["O", 0.4285, 0.8546, 0.902], ["O", 0.09, 0.938, 0.8181], ["O", 0.1776, 0.3587, 0.9558], ["Ti", 0.8086, 0.994, 0.6879], ["O", 0.6859, 0.3266, 0.6662], ["O", 0.4633, 0.0861, 0.7165], ["O", 0.4871, 0.0191, 0.6655], ["Ti", 0.3358, 0.6792, 0.9206], ["O", 0.4094, 0.1762, 0.8947], ["Ti", 0.6321, 0.5665, 0.8427], ["O", 0.5164, 0.0272, 0.959], ["O", 0.1604, 0.5055, 0.7099], ["O", 0.6496, 0.7382, 0.85], ["O", 0.333, 0.1736, 0.9576], ["Ti", 0.7071, 0.1342, 0.81], ["O", 0.3587, 0.0413, 0.7884], ["O", 0.8361, 0.5052, 0.7742], ["La", 0.4706, 0.8015, 0.8503], ["O", 0.6128, 0.4945, 0.8793], ["Ti", 0.6649, 0.6674, 0.6917], ["O", 0.0724, 0.6568, 0.8194], ["O", 0.5652, 0.148, 0.8303], ["O", 0.8295, 0.6604, 0.9635], ["O", 0.8231, 0.9108, 0.9035], ["Ti", 0.187, 0.4512, 0.7458], ["Ti", 0.0004, 0.9954, 0.9176], ["O", 0.9773, 0.5177, 0.6646], ["O", 0.4986, 0.531, 0.6652], ["O", 0.4832, 0.5253, 0.8149], ["O", 0.7002, 0.5446, 0.7177], ["La", 0.2288, 0.1067, 0.8616], ["O", 0.9157, 0.0764, 0.7219], ["O", 0.533, 0.3458, 0.7665], ["O", 0.8251, 0.6673, 0.8283], ["O", 0.4345, 0.6024, 0.9075], ["O", 0.326, 0.6011, 0.7662], ["O", 0.6829, 0.9836, 0.8322], ["O", 0.6925, 0.8243, 0.6648], ["Ti", 0.6258, 0.1334, 0.6936], ["O", 0.2908, 0.1114, 0.6679], ["O", 0.1029, 0.9247, 0.898], ["O", 0.8982, 0.6327, 0.9101], ["La", 0.4328, 0.9021, 0.7528], ["O", 0.8637, 0.295, 0.8154], ["Ti", 0.3438, 0.5163, 0.6879], ["Ti", 0.8115, 0.4884, 0.6893], ["La", 0.8521, 0.9049, 0.8248], ["O", 0.0695, 0.4546, 0.7783], ["O", 0.3333, 0.6964, 0.9595], ["La", 0.9963, 0.3378, 0.9242], ["O", 0.0946, 0.1708, 0.9023], ["O", 0.9739, 0.0333, 0.667], ["O", 0.1348, 0.8046, 0.9587], ["O", 0.102, 0.2638, 0.7578], ["O", 0.1783, 0.777, 0.7717], ["O", 0.8805, 0.4783, 0.8569], ["O", 0.3193, 0.41, 0.7252], ["La", 0.345, 0.3485, 0.9246], ["Ti", 0.1454, 0.6549, 0.6897], ["O", 0.2797, 0.7999, 0.7124], ["Ti", 0.0035, 0.2653, 0.7917], ["Ti", 0.2185, 0.8849, 0.8098], ["O", 0.1093, 0.2516, 0.8202], ["O", 0.9823, 0.6165, 0.7119]]}, "structure_after_r2scan": {"lattice_angstrom": [[9.567, 5.524, 0.0], [-9.567, 5.524, 0.0], [0.0, 0.0, 44.843]], "sites_fractional": [["Ga", 0.996, 0.4992, 0.6246], ["Ga", 0.1653, 0.8319, 0.6244], ["Ga", 0.9961, 0.0041, 0.6269], ["Ga", 0.1715, 0.3351, 0.6271], ["Ga", 0.3295, 0.6652, 0.6244], ["Ga", 0.3283, 0.1609, 0.6274], ["Ga", 0.499, 0.5009, 0.6248], ["Ga", 0.6671, 0.8317, 0.6244], ["Ga", 0.4982, 0.0016, 0.6253], ["Ga", 0.6662, 0.3317, 0.6255], ["Ga", 0.829, 0.6628, 0.6249], ["Ga", 0.8276, 0.164, 0.6257], ["N", 0.1634, 0.6648, 0.6103], ["N", 0.3309, 0.9989, 0.6107], ["N", 0.1655, 0.1664, 0.6121], ["N", 0.3329, 0.5005, 0.6105], ["N", 0.4989, 0.8332, 0.6123], ["N", 0.4962, 0.3302, 0.6131], ["N", 0.6653, 0.6653, 0.6102], ["N", 0.831, 0.0004, 0.6106], ["N", 0.6646, 0.1663, 0.6105], ["N", 0.8301, 0.4984, 0.6101], ["N", 0.9967, 0.8348, 0.6131], ["N", 0.0001, 0.3312, 0.6133], ["Ga", 0.1663, 0.6664, 0.5673], ["Ga", 0.3334, 0.0005, 0.5677], ["Ga", 0.1667, 0.1667, 0.5685], ["Ga", 0.333, 0.4998, 0.5676], ["Ga", 0.5, 0.8337, 0.5681], ["Ga", 0.4992, 0.3324, 0.5686], ["Ga", 0.6665, 0.6664, 0.5673], ["Ga", 0.8335, 0.0004, 0.5676], ["Ga", 0.6666, 0.1667, 0.5676], ["Ga", 0.8327, 0.4997, 0.5673], ["Ga", 0.9994, 0.834, 0.5685], ["Ga", 0.0004, 0.3328, 0.5686], ["N", 0.0, 0.5, 0.5535], ["N", 0.1667, 0.8333, 0.5535], ["N", 0.0, 0.0, 0.5535], ["N", 0.1667, 0.3333, 0.5535], ["N", 0.3333, 0.6667, 0.5535], ["N", 0.3333, 0.1667, 0.5535], ["N", 0.5, 0.5, 0.5535], ["N", 0.6667, 0.8333, 0.5535], ["N", 0.5, 0.0, 0.5535], ["N", 0.6667, 0.3333, 0.5535], ["N", 0.8333, 0.6667, 0.5535], ["N", 0.8333, 0.1667, 0.5535], ["Ga", 0.0, 0.5, 0.5099], ["Ga", 0.1667, 0.8333, 0.5099], ["Ga", 0.0, 0.0, 0.5099], ["Ga", 0.1667, 0.3333, 0.5099], ["Ga", 0.3333, 0.6667, 0.5099], ["Ga", 0.3333, 0.1667, 0.5099], ["Ga", 0.5, 0.5, 0.5099], ["Ga", 0.6667, 0.8333, 0.5099], ["Ga", 0.5, 0.0, 0.5099], ["Ga", 0.6667, 0.3333, 0.5099], ["Ga", 0.8333, 0.6667, 0.5099], ["Ga", 0.8333, 0.1667, 0.5099], ["N", 0.1667, 0.6667, 0.4956], ["N", 0.3333, 1.0, 0.4956], ["N", 0.1667, 0.1667, 0.4956], ["N", 0.3333, 0.5, 0.4956], ["N", 0.5, 0.8333, 0.4956], ["N", 0.5, 0.3333, 0.4956], ["N", 0.6667, 0.6667, 0.4956], ["N", 0.8333, 1.0, 0.4956], ["N", 0.6667, 0.1667, 0.4956], ["N", 0.8333, 0.5, 0.4956], ["N", 0.0, 0.8333, 0.4956], ["N", 1.0, 0.3333, 0.4956], ["Ga", 0.1667, 0.6667, 0.4519], ["Ga", 0.3333, 1.0, 0.4519], ["Ga", 0.1667, 0.1667, 0.4519], ["Ga", 0.3333, 0.5, 0.4519], ["Ga", 0.5, 0.8333, 0.4519], ["Ga", 0.5, 0.3333, 0.4519], ["Ga", 0.6667, 0.6667, 0.4519], ["Ga", 0.8333, 1.0, 0.4519], ["Ga", 0.6667, 0.1667, 0.4519], ["Ga", 0.8333, 0.5, 0.4519], ["Ga", 0.0, 0.8333, 0.4519], ["Ga", 1.0, 0.3333, 0.4519], ["N", 0.0, 0.5, 0.4377], ["N", 0.1667, 0.8333, 0.4377], ["N", 0.0, 0.0, 0.4377], ["N", 0.1667, 0.3333, 0.4377], ["N", 0.3333, 0.6667, 0.4377], ["N", 0.3333, 0.1667, 0.4377], ["N", 0.5, 0.5, 0.4377], ["N", 0.6667, 0.8333, 0.4377], ["N", 0.5, 0.0, 0.4377], ["N", 0.6667, 0.3333, 0.4377], ["N", 0.8333, 0.6667, 0.4377], ["N", 0.8333, 0.1667, 0.4377], ["Ga", 0.0, 0.5, 0.394], ["Ga", 0.1667, 0.8333, 0.394], ["Ga", 0.0, 0.0, 0.394], ["Ga", 0.1667, 0.3333, 0.394], ["Ga", 0.3333, 0.6667, 0.394], ["Ga", 0.3333, 0.1667, 0.394], ["Ga", 0.5, 0.5, 0.394], ["Ga", 0.6667, 0.8333, 0.394], ["Ga", 0.5, 0.0, 0.394], ["Ga", 0.6667, 0.3333, 0.394], ["Ga", 0.8333, 0.6667, 0.394], ["Ga", 0.8333, 0.1667, 0.394], ["N", 0.1667, 0.6667, 0.3797], ["N", 0.3333, 1.0, 0.3797], ["N", 0.1667, 0.1667, 0.3797], ["N", 0.3333, 0.5, 0.3797], ["N", 0.5, 0.8333, 0.3797], ["N", 0.5, 0.3333, 0.3797], ["N", 0.6667, 0.6667, 0.3797], ["N", 0.8333, 1.0, 0.3797], ["N", 0.6667, 0.1667, 0.3797], ["N", 0.8333, 0.5, 0.3797], ["N", 0.0, 0.8333, 0.3797], ["N", 1.0, 0.3333, 0.3797], ["H", 0.3333, 1.0, 0.357], ["H", 0.1667, 0.1667, 0.357], ["H", 0.3333, 0.5, 0.357], ["H", 0.5, 0.8333, 0.357], ["H", 0.6667, 0.6667, 0.357], ["H", 0.6667, 0.1667, 0.357], ["H", 0.8333, 0.5, 0.357], ["H", 0.0, 0.8333, 0.357], ["H", 1.0, 0.3333, 0.357], ["Ga", 0.0012, 0.4977, 0.0014], ["Ga", 0.1662, 0.8314, 0.0007], ["Ga", 0.0025, 0.0013, 0.9986], ["Ga", 0.1726, 0.3385, 0.9972], ["Ga", 0.3376, 0.6705, 0.9999], ["Ga", 0.3329, 0.1674, 0.9987], ["Ga", 0.5067, 0.5026, 0.9979], ["Ga", 0.6679, 0.833, 0.9987], ["Ga", 0.505, 0.0022, 0.9996], ["Ga", 0.6677, 0.3334, 0.0075], ["Ga", 0.8338, 0.6701, 0.004], ["Ga", 0.8417, 0.1686, 0.9992], ["N", 0.1674, 0.6656, 0.0146], ["N", 0.3347, 0.0001, 0.0133], ["N", 0.1683, 0.17, 0.0133], ["N", 0.3398, 0.5033, 0.0131], ["N", 0.5039, 0.8367, 0.0145], ["N", 0.5002, 0.333, 0.0145], ["N", 0.6664, 0.6675, 0.0151], ["N", 0.8358, 0.9998, 0.0138], ["N", 0.6733, 0.1687, 0.0146], ["N", 0.8352, 0.5007, 0.0157], ["N", 0.0035, 0.8367, 0.0152], ["N", 0.0059, 0.3351, 0.0142], ["Ga", 0.1674, 0.6669, 0.0579], ["Ga", 0.3335, 0.0002, 0.0572], ["Ga", 0.1663, 0.1674, 0.0569], ["Ga", 0.3338, 0.5001, 0.0568], ["Ga", 0.5008, 0.8335, 0.0576], ["Ga", 0.4979, 0.3335, 0.0583], ["Ga", 0.6653, 0.6669, 0.058], ["Ga", 0.8337, 0.9993, 0.0571], ["Ga", 0.6677, 0.165, 0.0585], ["Ga", 0.835, 0.5012, 0.0593], ["Ga", 0.0014, 0.8353, 0.0582], ["Ga", 0.0014, 0.3331, 0.0576], ["N", 0.0, 0.5, 0.0722], ["N", 0.1667, 0.8333, 0.0722], ["N", 0.0, 0.0, 0.0722], ["N", 0.1667, 0.3333, 0.0722], ["N", 0.3333, 0.6667, 0.0722], ["N", 0.3333, 0.1667, 0.0722], ["N", 0.5, 0.5, 0.0722], ["N", 0.6667, 0.8333, 0.0722], ["N", 0.5, 0.0, 0.0722], ["N", 0.6667, 0.3333, 0.0722], ["N", 0.8333, 0.6667, 0.0722], ["N", 0.8333, 0.1667, 0.0722], ["Ga", 0.0, 0.5, 0.1158], ["Ga", 0.1667, 0.8333, 0.1158], ["Ga", 0.0, 0.0, 0.1158], ["Ga", 0.1667, 0.3333, 0.1158], ["Ga", 0.3333, 0.6667, 0.1158], ["Ga", 0.3333, 0.1667, 0.1158], ["Ga", 0.5, 0.5, 0.1158], ["Ga", 0.6667, 0.8333, 0.1158], ["Ga", 0.5, 0.0, 0.1158], ["Ga", 0.6667, 0.3333, 0.1158], ["Ga", 0.8333, 0.6667, 0.1158], ["Ga", 0.8333, 0.1667, 0.1158], ["N", 0.1667, 0.6667, 0.1301], ["N", 0.3333, 1.0, 0.1301], ["N", 0.1667, 0.1667, 0.1301], ["N", 0.3333, 0.5, 0.1301], ["N", 0.5, 0.8333, 0.1301], ["N", 0.5, 0.3333, 0.1301], ["N", 0.6667, 0.6667, 0.1301], ["N", 0.8333, 1.0, 0.1301], ["N", 0.6667, 0.1667, 0.1301], ["N", 0.8333, 0.5, 0.1301], ["N", 0.0, 0.8333, 0.1301], ["N", 1.0, 0.3333, 0.1301], ["Ga", 0.1667, 0.6667, 0.1738], ["Ga", 0.3333, 1.0, 0.1738], ["Ga", 0.1667, 0.1667, 0.1738], ["Ga", 0.3333, 0.5, 0.1738], ["Ga", 0.5, 0.8333, 0.1738], ["Ga", 0.5, 0.3333, 0.1738], ["Ga", 0.6667, 0.6667, 0.1738], ["Ga", 0.8333, 1.0, 0.1738], ["Ga", 0.6667, 0.1667, 0.1738], ["Ga", 0.8333, 0.5, 0.1738], ["Ga", 0.0, 0.8333, 0.1738], ["Ga", 1.0, 0.3333, 0.1738], ["N", 0.0, 0.5, 0.188], ["N", 0.1667, 0.8333, 0.188], ["N", 0.0, 0.0, 0.188], ["N", 0.1667, 0.3333, 0.188], ["N", 0.3333, 0.6667, 0.188], ["N", 0.3333, 0.1667, 0.188], ["N", 0.5, 0.5, 0.188], ["N", 0.6667, 0.8333, 0.188], ["N", 0.5, 0.0, 0.188], ["N", 0.6667, 0.3333, 0.188], ["N", 0.8333, 0.6667, 0.188], ["N", 0.8333, 0.1667, 0.188], ["Ga", 0.0, 0.5, 0.2317], ["Ga", 0.1667, 0.8333, 0.2317], ["Ga", 0.0, 0.0, 0.2317], ["Ga", 0.1667, 0.3333, 0.2317], ["Ga", 0.3333, 0.6667, 0.2317], ["Ga", 0.3333, 0.1667, 0.2317], ["Ga", 0.5, 0.5, 0.2317], ["Ga", 0.6667, 0.8333, 0.2317], ["Ga", 0.5, 0.0, 0.2317], ["Ga", 0.6667, 0.3333, 0.2317], ["Ga", 0.8333, 0.6667, 0.2317], ["Ga", 0.8333, 0.1667, 0.2317], ["N", 0.1667, 0.6667, 0.2459], ["N", 0.3333, 1.0, 0.2459], ["N", 0.1667, 0.1667, 0.2459], ["N", 0.3333, 0.5, 0.2459], ["N", 0.5, 0.8333, 0.2459], ["N", 0.5, 0.3333, 0.2459], ["N", 0.6667, 0.6667, 0.2459], ["N", 0.8333, 1.0, 0.2459], ["N", 0.6667, 0.1667, 0.2459], ["N", 0.8333, 0.5, 0.2459], ["N", 0.0, 0.8333, 0.2459], ["N", 1.0, 0.3333, 0.2459], ["H", 0.3333, 1.0, 0.2687], ["H", 0.1667, 0.1667, 0.2687], ["H", 0.3333, 0.5, 0.2687], ["H", 0.5, 0.8333, 0.2687], ["H", 0.6667, 0.6667, 0.2687], ["H", 0.6667, 0.1667, 0.2687], ["H", 0.8333, 0.5, 0.2687], ["H", 0.0, 0.8333, 0.2687], ["H", 1.0, 0.3333, 0.2687], ["O", 0.2905, 0.909, 0.8494], ["La", 0.6667, 0.3094, 0.8748], ["O", 0.6675, 0.0208, 0.7144], ["La", 0.6913, 0.673, 0.9241], ["O", 0.3748, 0.2646, 0.8205], ["O", 0.8593, 0.1766, 0.9588], ["O", 0.2743, 0.5661, 0.8308], ["La", 0.0066, 0.7776, 0.7469], ["O", 0.6173, 0.8466, 0.7642], ["O", 0.3798, 0.8145, 0.8053], ["Ti", 0.3109, 0.9861, 0.6914], ["O", 0.9755, 0.4946, 0.9601], ["O", 0.1838, 0.823, 0.6651], ["O", 0.5332, 0.4942, 0.9579], ["O", 0.6706, 0.4216, 0.8236], ["O", 0.7949, 0.6274, 0.6657], ["O", 0.0112, 0.9925, 0.958], ["Ti", 0.2233, 0.6353, 0.7993], ["O", 0.3012, 0.6412, 0.6654], ["Ti", 0.7948, 0.9462, 0.7515], ["La", 0.1581, 0.1747, 0.7055], ["La", 0.0817, 0.708, 0.8722], ["O", 0.7855, 0.131, 0.6662], ["O", 0.3187, 0.3737, 0.8673], ["O", 0.2221, 0.3547, 0.6673], ["Ti", 0.8682, 0.5276, 0.8192], ["O", 0.7818, 0.2252, 0.9019], ["Ti", 0.5008, 0.2357, 0.8011], ["Ti", 0.7105, 0.3727, 0.754], ["O", 0.1649, 0.602, 0.9063], ["La", 0.3404, 0.9995, 0.9308], ["La", 0.6875, 0.0093, 0.9284], ["O", 0.1786, 0.9804, 0.7181], ["O", 0.7799, 0.8274, 0.7168], ["O", 0.8623, 0.8529, 0.7737], ["Ti", 0.9825, 0.654, 0.9455], ["La", 0.5433, 0.5865, 0.7586], ["O", 0.5123, 0.6575, 0.7108], ["O", 0.7604, 0.3339, 0.7174], ["O", 0.667, 0.8246, 0.9583], ["O", 0.6581, 0.2051, 0.7743], ["O", 0.8558, 0.0959, 0.7841], ["Ti", 0.3146, 0.4101, 0.8307], ["O", 0.4428, 0.8602, 0.9023], ["O", 0.1043, 0.9478, 0.8198], ["O", 0.1848, 0.3617, 0.9565], ["Ti", 0.8136, 0.9983, 0.6881], ["O", 0.6914, 0.3307, 0.6663], ["O", 0.4739, 0.0983, 0.7163], ["O", 0.4914, 0.0248, 0.6657], ["Ti", 0.347, 0.6844, 0.9209], ["O", 0.4225, 0.1865, 0.8955], ["Ti", 0.6472, 0.579, 0.8426], ["O", 0.5254, 0.0285, 0.9594], ["O", 0.1725, 0.5189, 0.7108], ["O", 0.6651, 0.7517, 0.8503], ["O", 0.3378, 0.1726, 0.9581], ["Ti", 0.7224, 0.1471, 0.8095], ["O", 0.3741, 0.0546, 0.7891], ["O", 0.8477, 0.5191, 0.774], ["La", 0.4866, 0.8167, 0.8495], ["O", 0.6287, 0.5082, 0.8794], ["Ti", 0.6701, 0.6706, 0.6914], ["O", 0.0862, 0.6674, 0.8191], ["O", 0.5818, 0.1618, 0.8303], ["O", 0.8411, 0.6631, 0.9633], ["O", 0.835, 0.9156, 0.9047], ["Ti", 0.1994, 0.4593, 0.7461], ["Ti", 0.013, 0.0008, 0.9183], ["O", 0.9837, 0.5212, 0.6649], ["O", 0.5045, 0.5347, 0.6655], ["O", 0.4975, 0.5375, 0.8152], ["O", 0.7053, 0.5519, 0.7182], ["La", 0.2428, 0.1153, 0.8616], ["O", 0.9239, 0.0805, 0.722], ["O", 0.5457, 0.3617, 0.7673], ["O", 0.8424, 0.6795, 0.8297], ["O", 0.4433, 0.6032, 0.9093], ["O", 0.339, 0.6076, 0.767], ["O", 0.7005, 0.9997, 0.8327], ["O", 0.6981, 0.829, 0.665], ["Ti", 0.6354, 0.1439, 0.6931], ["O", 0.2976, 0.1206, 0.668], ["O", 0.118, 0.9325, 0.8986], ["O", 0.91, 0.6405, 0.9096], ["La", 0.4455, 0.9157, 0.7523], ["O", 0.8789, 0.3066, 0.8153], ["Ti", 0.3499, 0.523, 0.6879], ["Ti", 0.8225, 0.4945, 0.6887], ["La", 0.8666, 0.9159, 0.824], ["O", 0.0837, 0.4646, 0.7785], ["O", 0.3404, 0.7002, 0.96], ["La", 0.0063, 0.343, 0.9239], ["O", 0.105, 0.1776, 0.9035], ["O", 0.9783, 0.0377, 0.6671], ["O", 0.1444, 0.8106, 0.9589], ["O", 0.1122, 0.2711, 0.7576], ["O", 0.1933, 0.7921, 0.7718], ["O", 0.896, 0.4873, 0.8565], ["O", 0.3275, 0.4166, 0.7249], ["La", 0.3539, 0.3511, 0.9251], ["Ti", 0.1559, 0.6649, 0.6896], ["O", 0.2878, 0.81, 0.7125], ["Ti", 0.0168, 0.2747, 0.7915], ["Ti", 0.234, 0.8963, 0.8098], ["O", 0.1236, 0.2634, 0.8202], ["O", 0.99, 0.6245, 0.7117]]}, "definitions": "The barrier for holes is the channel's valence edge less the insulator's, and that for electrons is the insulator's conduction edge less the channel's. By our own rule, the glass's valence edge passes over one filled level for every 20 anions, which in oxides usually puts it 0.2 to 0.7 eV under the highest, and with nitrogen can put it further. Its conduction edge passes over up to as many empty levels that are spread over fewer than ten atoms.", "run_times": ["r²SCAN and HSE06 on the channel's crystal (4 atoms): 11 s on 16 vCPUs (Intel Xeon).", "melt, quench and vibrations of the glass with PET-MAD, 6 runs (98 atoms): 758 to 932 s each on 4 vCPUs (Intel Xeon).", "r²SCAN relaxation of the glass in the DFT code, 6 runs (98 atoms): 260 to 879 s each on 16 vCPUs (AMD EPYC, Intel Xeon).", "levels of the glass in the DFT code, once with HSE06 and twice with dielectric-dependent PBE0, 6 runs (98 atoms): 252 to 942 s each on 16 vCPUs (AMD EPYC, Intel Xeon).", "melt and quench of the insulator on the channel with PET-MAD, 10 runs (275 atoms): 605 to 1,850 s each on 16 vCPUs (AMD EPYC, Intel Xeon).", "r²SCAN relaxation of the stack in the DFT code, 10 runs (365 atoms): 373 to 986 s each on 16 vCPUs (AMD EPYC, Intel Xeon)."]}